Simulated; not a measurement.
{"formula": "Sc2MnB6", "space_group": "Pbam", "property": "plasma frequency and Fermi velocity", "method": {"name": "r²SCAN", "program": "The DFT code and BoltzTraP2 26.3.1", "known_error": "In our tests on 28 metals, its plasma frequencies missed the measured ones by 13% in the median and were mostly too high, most of all in the magnets Fe and FeSn, at 1.7 and 2.6 times the measured."}, "notes": ["BoltzTraP2 interpolated the bands from 780 irreducible k-points. The sums over the Fermi surface are at 300 K, without spin–orbit coupling. The plasma frequency is Drude's, unscreened. All electrons are taken to have one mean free path λ, which isn't calculated. Correlations that make electrons heavier are left out.", "These are the figures of the magnetic order that is given, and can change much with that order.", "The remaining notes are on the crystal's structure and ground state.", "r²SCAN can give a metal moments that are too large, or that the real one lacks, and can choose the wrong order."], "caution": "Some of these results are doubtful; see the notes after them.", "structure": {"cell": {"a": 8.847, "b": 11.154, "c": 3.33}, "sites": [["Sc", "4g", 0.0567, 0.1285, 0], ["Sc", "4g", 0.1803, 0.4148, 0], ["Mn", "4g", 0.1394, 0.6802, 0], ["B", "4h", 0.02, 0.288, 0.5], ["B", "4h", 0.0529, 0.5656, 0.5], ["B", "4h", 0.102, 0.972, 0.5], ["B", "4h", 0.1306, 0.8169, 0.5], ["B", "4h", 0.2064, 0.2362, 0.5], ["B", "4h", 0.2494, 0.0793, 0.5]], "relaxed_in": "r²SCAN", "starting_structure": "a calculated one from the Open Quantum Materials Database"}, "values": {"plasma_frequency_eV": 1.44, "rms_fermi_velocity_1e5_m_per_s": 2.32, "resistivity_times_mean_free_path_1e-16_ohm_m2": 62.4, "lowest_plasma_frequency_eV": 1.34, "highest_plasma_frequency_eV": 1.54, "resistivity_times_mean_free_path_along_best_axis_1e-16_ohm_m2": 56.4, "resistivity_times_mean_free_path_along_worst_axis_1e-16_ohm_m2": 70.7}, "ground_state": {"method": "r²SCAN", "program": "dft", "energy_above_hull_meV_per_atom": 0, "magnetic_order": "antiferromagnetic"}, "notes_on_the_results": {"notes": ["The plasma frequency is 1.54 eV along b, 1.44 along a and 1.34 along c, with a root mean square of 1.44. On their own k-mesh, these sums have 0.14 states per eV and atom at the Fermi level.", "The resistivity times λ is 56.4 × 10⁻¹⁶ Ω m² along b, 61.7 along c and 70.7 along a, with a harmonic mean of 62.4.", "In this method it has few carriers, whose number rests on a slight overlap of the bands, so these figures are only rough."]}, "run_times": {"this_property": ["r²SCAN single point with band energies, 8 runs (36 atoms, 264 k-points, spin-polarised): from 73 s (bands at 56 k-points) to 3.7 min (bands at 320 k-points) on 16 vCPUs (AMD EPYC), summing to 21 min.", "BoltzTraP2, band interpolation and Boltzmann transport, 4 runs (36 atoms, 16 bands): from 4 s (56 irreducible k-points) to 8 s (780 irreducible k-points) on 4 vCPUs (AMD EPYC), summing to 22 s.", "Together these used 5.7 vCPU-hours."]}}